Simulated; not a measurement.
{"formula": "BiInO3", "space_group": "R-3", "property": "relaxed structure and formation energy", "method": {"name": "r²SCAN", "program": "dft", "known_error": "On oxides and halides in our tests, it missed measured formation enthalpies by 0.07 eV per atom and volumes by 1% on average. Its competing phases and elements may have used any of our builds. Put on one zero, their energies agreed within 0.13 meV per atom in nine of ten, but about one magnetic run in fifty ended in another state."}, "notes": ["A learned potential took the relaxation's first steps, and DFT finished it. No distortion of lower symmetry was looked for, except any that an order of spins or orbitals brings, so the crystal may be unstable against one.", "The values with spin–orbit coupling rest on a further run, with no atom moved. All the others leave it out. In our tests on four compounds of Pb, formation energies lay 0.12 eV per atom below measured enthalpies on average without the coupling, and 0.03 below with it.", "The hull is built from a list of measured and predicted phases of these elements, in the same method. Most of those were relaxed by a learned potential and then loosely by DFT, which in a few left the potential's cell as it was.", "Without spin–orbit coupling, which lowers free atoms of Tl, Pb, Bi and Po, the cohesive energy is too high.", "The formation energy is relative to rhombohedral Bi, tetragonal In and O₂ molecules.", "The gap of an oxide of Zn, Cd, In or tetravalent Sn in r²SCAN is often half the real one.", "With spin–orbit coupling a gap in r²SCAN is usually too narrow, so it needn't be nearer the real one than the gap without."], "structure": {"cell": {"a": 5.832, "c": 14.595}, "sites": [["Bi", "6c", 0, 0, 0.1367], ["In", "6c", 0, 0, 0.3568], ["O", "18f", 0.0425, 0.2968, 0.2491]], "relaxed_in": "r²SCAN", "before_relaxation": {"source": "a calculated one from the Open Quantum Materials Database", "space_group": "R-3", "cell": {"a": 5.813, "c": 15.02}, "sites": [["Bi", "6c", 0, 0, 0.1368], ["In", "6c", 0, 0, 0.355], ["O", "18f", 0.0333, 0.299, 0.2514]]}}, "values": {"formation_energy_eV_per_atom": -1.486, "energy_above_hull_meV_per_atom": 81, "cohesive_energy_eV_per_atom": 4.13, "band_gap_eV": 2.15, "gap_is_direct": true, "least_direct_gap_eV": 2.15, "density_g_per_cm3": 8.62, "volume_Å3_per_atom": 14.33, "magnetic_order": "none", "formation_energy_with_spin_orbit_eV_per_atom": -1.389, "band_gap_with_spin_orbit_eV": 1.99, "least_direct_gap_with_spin_orbit_eV": 1.99, "dimensions_of_bonding": 3, "is_polar": false, "nearest_neighbours_Å": {"In–O": 2.16, "Bi–O": 2.31}, "neighbours": {"Bi": "6 O (3 at 2.31 and 3 at 2.43 Å)", "In": "6 O (3 at 2.16 and 3 at 2.26 Å) [InO₆ octahedron, angles 77 to 104°]", "O": "2 In at 2.16 and 2.26 Å and 2 Bi at 2.31 and 2.43 Å"}, "shortest_distances_of_other_pairs_Å": {"Bi–In": 3.21, "In–In": 3.44, "Bi–Bi": 3.48}, "lowest_mixture_of_other_formulas": [{"formula": "Bi2O3", "space_group": "P2_1/c", "share_of_atoms": 0.5, "formation_energy_eV_per_atom": -1.284, "structure_is_from": "the Materials Project"}, {"formula": "In2O3", "space_group": "Ia-3", "share_of_atoms": 0.5, "formation_energy_eV_per_atom": -1.851, "structure_is_from": "the Materials Project"}], "energy_above_that_mixture_meV_per_atom": 81}, "measured": ["Measured on InBiO3 (Pna21): volume 13.99 Å³/atom (diffraction)."], "notes_on_the_results": {"notes": ["Through its 6 O, Bi shares a face with 1 In, edges with 3 Bi, and corners with 9 In. Through its 6 O, In shares a face with 1 Bi, edges with 3 In, and corners with 9 Bi.", "Another structure of this formula, one from the Materials Project in space group Pna2_1, lies 52 meV per atom below the crystal. That structure has a formation energy of −1.539 eV per atom and 14.1 Å³ per atom, and is listed with 20 atoms in its primitive cell. On its own mesh of k-points, that structure's gap is 3.5 eV in r²SCAN. The Materials Project or the COD lists a sample in that space group.", "No moments survive from a start with parallel spins.", "The band gap is direct, at the zone-boundary point k = (0, 0, 1.5). Here k is in the reciprocal axes of the conventional cell."]}, "run_times": {"relaxation_and_ground_state": ["The learned potential PET-MAD, first guess at the structure, which DFT may not use (10 atoms): 15 s on 4 vCPUs (AMD EPYC).", "r²SCAN single point, 3 runs (10 atoms): from 5 s (50 k-points) to 12 s (320 k-points) on 4 vCPUs (AMD EPYC), summing to 27 s.", "r²SCAN relaxation (10 atoms, 4×4×4 k-mesh, 7 steps): 11 s on 4 vCPUs (AMD EPYC).", "r²SCAN single point with band energies, 3 runs (10 atoms, 4×4×4 k-mesh): from 8 s (bands at 28 k-points) to 13 s (bands at 82 k-points) on 4 vCPUs (AMD EPYC), summing to 30 s.", "r²SCAN+SOC single point with band energies (10 atoms, 50 k-points, bands at 10 k-points): 14 s on 4 vCPUs (AMD EPYC).", "r²SCAN+SOC single point with band energies (10 atoms, 50 k-points, with a search for the band edges over many further k-points): 11 s on 16 vCPUs (AMD EPYC).", "Together these used 9.4 vCPU-minutes."]}}